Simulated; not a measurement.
{"layers_of": "N(CH3)2", "formula": "C2H6N", "series": "Only the coverage changes.", "face": "γ-TiAl(110)", "about": "Part of a network of reactions for the thermal atomic layer deposition of TiAl on itself. The slab was cut from the crystal at rev-vdW-DF2's lattice (a = 2.808, c = 4.064 Å), and is 8.4 Å thick, with its lowest 57% of atoms held and Al outermost. Its indices are those of the usual four-atom cell, whose a is √2 times that one. In rev-vdW-DF2 it had the lowest surface energy, by only 1 to 3%, of 8 endings of 5 low-index faces that aren't polar, each in its smallest cell, at chemical potentials midway between those of the film's equilibria with its two neighbouring solids. In rev-vdW-DF2's tests of this slab with Cl, CO and an adatom, a finer k-mesh than the energies' moved an energy of adsorption by up to 0.02 eV (1.3%), a wider cell (where the site was the same) by 0.02 eV (1.4%), and more held layers by 0.09 eV (6.0%), where the percentages are of those energies' mean size. The film is taken to be this form of the crystal, though it may grow in another, or be amorphous. The clean slab has no moment in rev-vdW-DF2, but r²SCAN+rVV10 has a magnetic state that is 5 meV an atom lower, which isn't used.", "method": "Plane-wave PAW DFT in our DFT code. rev-vdW-DF2 made the structures and vibrations, from starts that learned potentials proposed, and r²SCAN+rVV10, optB88-vdW and RPBE are single points on those structures. optB88-vdW is close kin to rev-vdW-DF2, so their agreement shows little. RPBE has no dispersion, so it binds large fragments too weakly, to the slab and to each other. A star marks what is adsorbed. Energies are electronic, with no zero-point energy unless they say so. PET-MAD ran with D3 dispersion. The slab is Al48Ti36, with its lowest 48 atoms held, in a cell of 1.37 nm² by 27.5 Å, with a dipole correction. Its k-mesh is 2×2 shifted for structures and 3×3 for energies, which are extrapolated from a Gaussian smearing of 0.2 eV. Each energy had a search for lower electronic states. rev-vdW-DF2's also tested for a magnet, and the other methods have spin only where it found one. Each layer is the lowest that was found with every copy whole and touching the slab, and with no atom of the slab over about 1.8 Å from its site. It has to repeat with the cell, so an order that doesn't fit is missed. Copies may not come within bonding distance, of about 1.25 single bonds, except by metal, Si or B atoms, or as bare P. Nothing here tests a layer against breaking up, or against a compound of the film.", "known_errors": ["Against 9 binding energies of H, O and small molecules on Ru, Rh and Ir, derived from measurements, the mean absolute error was 0.33 eV (29% of the mean size) in rev-vdW-DF2, 0.49 (43%) in r²SCAN+rVV10, 0.33 (29%) in optB88-vdW and 0.29 (25%) in RPBE. In rev-vdW-DF2, all of them were too strong. RPBE's error is mostly that of NH₃ and two alkanes, which it binds too weakly or not at all. In rev-vdW-DF2, 7 differences between them of over 0.2 eV (0.61 on average) were 25% off, and 100% had the right sign. So rev-vdW-DF2 missed our pass mark (0.2 eV and 25%, with differences under 50% off and 85% right in sign). Trends between faces are barely tested. No measured case had a halogen, a precursor or a large ligand, or was on Mo or a compound.", "Against the 7 densest layers seen in vacuum on Ru and Rh, the mean absolute error was 0.10 of a layer (17% of the mean size) in rev-vdW-DF2, 0.14 (23%) in r²SCAN+rVV10, 0.10 (17%) in optB88-vdW and 0.08 (14%) in RPBE. Ours end where one more molecule binds by under 30 kT, partly at assumed temperatures, and Cl's and Br's were 56% and 31% too dense in rev-vdW-DF2, though slow sticking may limit the measured ones. Against 2 measured falls of binding with coverage on Ru, the mean absolute error was 0.18 eV (41% of the mean size) in rev-vdW-DF2, 0.15 (34%) in r²SCAN+rVV10, 0.18 (40%) in optB88-vdW and 0.07 (16%) in RPBE. So rev-vdW-DF2 met our pass mark (20% in the layers, and 0.2 eV and 50% in the falls). No measured case was of a large ligand, or on Mo or a compound.", "For 42 random fragments and faces, a search twice as long from another seed differed by 0.010 eV a copy on average over 216 counts (4% of their mean change with coverage), and 0.24 at worst, where no atom of the slab had moved by over 0.8 Å. Where one had, it was 0.037 eV a copy on average over 69 counts (11% of their mean change with coverage), and 0.23 at worst.", "In 54 random cases with no spin in the narrower cells, VASP's r²SCAN+rVV10 gave the changes in a copy's mean energy with coverage within 0.011 eV of this program's on average (2.4% of their mean size), and 0.05 eV at worst."], "search": "At each count the learned potential PET-MAD began 64 to 112 relaxations, of ordered and random arrangements and of changes to the lowest. Another learned potential also ranked the lowest, with short anneals. DFT relaxed up to 4 of each count, and a lower one may exist.", "reaction": "2 CH4(g) + NH3(g) → N(CH3)2* + 2.5 H2(g)", "how_to_read": "A further copy's energy is the mean for those added since the row before. Structures have z from the clean slab's highest atom, and leave out H. Distances between copies leave out H.", "clean_face_in_rev-vdW-DF2": {"sides_Å": [[12.19, 0.0], [-4.06, 11.23]], "repeats_of_its_smallest_cell": 12, "work_function_eV": 4.29, "highest_atoms_Å": "Ti 6.10 0.00 -1.32; Ti 2.03 0.00 -1.32; Ti 10.16 0.00 -1.32; Ti 6.09 2.81 -1.32; Ti 2.03 2.81 -1.32; Ti 10.16 2.81 -1.32; Ti 6.09 5.62 -1.32; Ti 2.03 5.62 -1.32; Ti -2.03 5.62 -1.32; Ti 6.09 8.43 -1.32; Ti 2.03 8.43 -1.32; Ti -2.03 8.42 -1.32; Al 8.13 1.40 0.00; Al 4.06 1.40 0.00; Al 0.00 1.40 0.00; Al 8.13 4.21 0.00; Al 4.06 4.21 0.00; Al 0.00 4.21 0.00; Al 8.13 7.02 0.00; Al 4.06 7.02 0.00; Al 0.00 7.02 0.00; Al 8.13 9.83 0.00; Al 4.06 9.83 0.00; Al 0.00 9.83 0.00"}, "layers": [{"copies": 1, "per_nm²": 0.7, "each_further_copy_eV": {"rev-vdW-DF2": 0.91, "r²SCAN+rVV10": 1.16, "optB88-vdW": 0.82, "RPBE": 1.96, "range": "1.14 eV, 94% of their mean size (0.34 eV without RPBE)", "signs": "agree"}, "in_rev-vdW-DF2": {"copies_by_their_bonds": {"N to 2 Al": 1}, "bonds_to_the_slab_Å": {"N–Al": "2.02"}, "mean_bader_charge_e": -0.94, "work_function_eV": 3.93, "largest_move_of_a_slab_atom_Å": 0.13, "structure_Å": "C 1.20 11.23 2.40; N 0.00 11.23 1.53; C -1.20 11.21 2.40"}}, {"copies": 2, "per_nm²": 1.5, "each_further_copy_eV": {"rev-vdW-DF2": 0.95, "r²SCAN+rVV10": 1.2, "optB88-vdW": 0.85, "RPBE": 1.99, "range": "1.14 eV, 91% of their mean size (0.35 eV without RPBE)", "signs": "agree"}, "mean_of_all_copies_eV": {"rev-vdW-DF2": 0.93, "r²SCAN+rVV10": 1.18, "optB88-vdW": 0.83, "RPBE": 1.98}, "in_rev-vdW-DF2": {"copies_by_their_bonds": {"N to 2 Al": 2}, "bonds_to_the_slab_Å": {"N–Al": "2.02 to 2.03"}, "to_the_nearest_other_copy_Å": "5.63", "mean_bader_charge_e": -0.95, "work_function_eV": 3.66, "largest_move_of_a_slab_atom_Å": 0.12, "structure_Å": "C -1.20 5.62 2.42; N 0.00 5.62 1.55; C 1.19 5.62 2.42; C 1.20 -0.02 2.42; N 0.00 -0.01 1.55; C -1.19 -0.02 2.42"}}, {"copies": 3, "per_nm²": 2.2, "each_further_copy_eV": {"rev-vdW-DF2": 1.11, "r²SCAN+rVV10": 1.36, "optB88-vdW": 0.99, "RPBE": 2.28, "range": "1.29 eV, 90% of their mean size (0.37 eV without RPBE)", "signs": "agree"}, "mean_of_all_copies_eV": {"rev-vdW-DF2": 0.99, "r²SCAN+rVV10": 1.24, "optB88-vdW": 0.89, "RPBE": 2.08}, "in_rev-vdW-DF2": {"copies_by_their_bonds": {"N to 2 Al": 3}, "bonds_to_the_slab_Å": {"N–Al": "2.02 to 2.04"}, "to_the_nearest_other_copy_Å": "3.50", "mean_bader_charge_e": -0.95, "work_function_eV": 3.44, "largest_move_of_a_slab_atom_Å": 0.14, "structure_Å": "C -1.19 8.50 2.43; N 0.00 8.43 1.55; C 1.19 8.35 2.43; C 6.85 5.55 2.41; N 8.06 5.57 1.55; C 9.24 5.47 2.45; C 7.02 0.14 2.45; N 8.19 0.05 1.55; C 9.40 0.07 2.41"}}, {"copies": 4, "per_nm²": 2.9, "each_further_copy_eV": {"rev-vdW-DF2": 1.13, "r²SCAN+rVV10": 1.38, "optB88-vdW": 1.02, "RPBE": 2.29, "range": "1.27 eV, 87% of their mean size (0.36 eV without RPBE)", "signs": "agree"}, "mean_of_all_copies_eV": {"rev-vdW-DF2": 1.03, "r²SCAN+rVV10": 1.27, "optB88-vdW": 0.92, "RPBE": 2.13}, "in_rev-vdW-DF2": {"copies_by_their_bonds": {"N to 2 Al": 4}, "bonds_to_the_slab_Å": {"N–Al": "2.04"}, "to_the_nearest_other_copy_Å": "3.46 to 3.48", "mean_bader_charge_e": -0.95, "work_function_eV": 3.27, "largest_move_of_a_slab_atom_Å": 0.13, "structure_Å": "C 5.04 11.22 2.52; N 3.91 11.23 1.58; C 2.67 11.22 2.39; C 7.15 8.45 2.52; N 8.28 8.43 1.58; C 9.52 8.43 2.39; C 1.20 2.69 2.44; N 0.01 2.80 1.57; C -1.17 2.89 2.45; C 5.24 5.54 2.45; N 4.05 5.63 1.57; C 2.87 5.73 2.44"}}, {"copies": 5, "per_nm²": 3.7, "each_further_copy_eV": {"rev-vdW-DF2": 1.43, "r²SCAN+rVV10": 1.67, "optB88-vdW": 1.26, "RPBE": 2.66, "range": "1.40 eV, 80% of their mean size (0.41 eV without RPBE)", "signs": "agree"}, "mean_of_all_copies_eV": {"rev-vdW-DF2": 1.11, "r²SCAN+rVV10": 1.35, "optB88-vdW": 0.99, "RPBE": 2.24}, "in_rev-vdW-DF2": {"copies_by_their_bonds": {"N to 2 Al": 4, "N to 1 Al": 1}, "bonds_to_the_slab_Å": {"N–Al": "1.86 to 2.05"}, "to_the_nearest_other_copy_Å": "3.26 to 3.42", "mean_bader_charge_e": -0.92, "work_function_eV": 3.38, "largest_move_of_a_slab_atom_Å": 0.32, "structure_Å": "C 6.96 5.69 2.45; N 8.13 5.60 1.56; C 9.32 5.46 2.43; C 10.93 0.24 2.42; N 12.12 0.08 1.56; C 13.28 0.02 2.47; C 4.63 8.78 2.98; N 4.06 9.83 2.17; C 3.49 10.88 2.98; C -1.09 8.40 2.47; N 0.07 8.35 1.56; C 1.26 8.19 2.42; C 2.87 2.97 2.43; N 4.06 2.83 1.56; C 5.23 2.74 2.45"}}, {"copies": 6, "per_nm²": 4.4, "each_further_copy_eV": {"rev-vdW-DF2": 1.6, "r²SCAN+rVV10": 1.8, "optB88-vdW": 1.43, "RPBE": 3.04, "range": "1.61 eV, 82% of their mean size (0.37 eV without RPBE)", "signs": "agree"}, "mean_of_all_copies_eV": {"rev-vdW-DF2": 1.19, "r²SCAN+rVV10": 1.43, "optB88-vdW": 1.06, "RPBE": 2.37}, "in_rev-vdW-DF2": {"copies_by_their_bonds": {"N to 2 Al": 4, "N to 1 Al": 2}, "bonds_to_the_slab_Å": {"N–Al": "1.86 to 2.04"}, "to_the_nearest_other_copy_Å": "3.12 to 3.34", "mean_bader_charge_e": -0.89, "work_function_eV": 3.45, "largest_move_of_a_slab_atom_Å": 0.33, "structure_Å": "C 6.80 5.77 2.37; N 8.02 5.66 1.54; C 9.16 5.65 2.50; C 10.95 -0.08 2.39; N 12.15 -0.01 1.54; C 13.31 -0.05 2.45; C 4.43 8.70 3.01; N 4.06 9.83 2.19; C 3.70 10.96 3.01; C -1.12 8.47 2.45; N 0.04 8.43 1.54; C 1.24 8.51 2.39; C 3.04 2.77 2.50; N 4.17 2.76 1.54; C 5.39 2.65 2.37; C 0.74 5.14 3.00; N 0.00 4.21 2.18; C -0.73 3.28 3.00"}}, {"copies": 7, "per_nm²": 5.1, "each_further_copy_eV": {"rev-vdW-DF2": 1.69, "r²SCAN+rVV10": 1.84, "optB88-vdW": 1.51, "RPBE": 3.39, "range": "1.88 eV, 89% of their mean size (0.33 eV without RPBE)", "signs": "agree"}, "mean_of_all_copies_eV": {"rev-vdW-DF2": 1.26, "r²SCAN+rVV10": 1.48, "optB88-vdW": 1.13, "RPBE": 2.52}, "in_rev-vdW-DF2": {"copies_by_their_bonds": {"N to 2 Al": 4, "N to 1 Al": 3}, "bonds_to_the_slab_Å": {"N–Al": "1.86 to 2.05"}, "to_the_nearest_other_copy_Å": "3.19 to 3.31", "mean_bader_charge_e": -0.87, "work_function_eV": 3.53, "largest_move_of_a_slab_atom_Å": 0.38, "structure_Å": "C 5.39 0.32 2.39; N 4.19 0.13 1.55; C 3.04 0.16 2.47; C 8.45 5.19 3.07; N 8.06 4.14 2.17; C 7.56 3.02 2.92; C 4.61 11.05 2.91; N 4.13 9.92 2.17; C 3.76 8.87 3.08; C 6.97 8.48 2.39; N 8.16 8.50 1.53; C 9.32 8.69 2.42; C 1.02 2.65 2.47; N -0.13 2.69 1.55; C -1.33 2.50 2.39; C 5.22 5.57 2.39; N 4.02 5.55 1.53; C 2.86 5.36 2.42; C -0.48 5.96 3.07; N 0.00 7.03 2.23; C 0.50 8.09 3.06"}}, {"copies": 8, "per_nm²": 5.8, "each_further_copy_eV": {"rev-vdW-DF2": 2.71, "r²SCAN+rVV10": 2.81, "optB88-vdW": 2.57, "RPBE": 4.69, "range": "2.12 eV, 66% of their mean size (0.24 eV without RPBE)", "signs": "agree"}, "mean_of_all_copies_eV": {"rev-vdW-DF2": 1.44, "r²SCAN+rVV10": 1.65, "optB88-vdW": 1.31, "RPBE": 2.79}, "in_rev-vdW-DF2": {"copies_by_their_bonds": {"N to 1 Al": 4, "N to 2 Al": 4}, "bonds_to_the_slab_Å": {"N–Al": "1.85 to 2.01"}, "to_the_nearest_other_copy_Å": "3.07 to 3.22", "mean_bader_charge_e": -0.85, "work_function_eV": 3.56, "largest_move_of_a_slab_atom_Å": 0.41, "structure_Å": "C 7.32 2.26 2.94; N 8.13 1.40 2.12; C 8.93 0.55 2.94; C 3.92 5.36 3.13; N 4.06 4.21 2.28; C 4.21 3.06 3.13; C -0.80 7.88 2.94; N 0.00 7.02 2.12; C 0.80 6.16 2.94; C 7.98 10.98 3.13; N 8.13 9.83 2.28; C 8.27 8.68 3.13; C 9.21 5.43 2.42; N 8.09 5.60 1.48; C 6.87 5.64 2.30; C 5.15 -0.19 2.42; N 4.03 -0.02 1.49; C 2.80 0.02 2.30; C 1.26 2.79 2.30; N 0.04 2.83 1.49; C -1.09 2.99 2.43; C 2.98 8.61 2.43; N 4.10 8.45 1.49; C 5.32 8.41 2.30"}}, {"copies": 9, "per_nm²": 6.6, "mean_of_all_copies_eV": {"rev-vdW-DF2": 1.76, "r²SCAN+rVV10": 1.98, "optB88-vdW": 1.63, "RPBE": 3.19}, "in_rev-vdW-DF2": {"copies_by_their_bonds": {"N to 1 Al": 5, "N to 2 Al": 3, "C to 1 Ti (×2); H to 1 Ti (×2); N to 1 Al and 2 Ti": 1}, "bonds_to_the_slab_Å": {"C–Ti": "2.36 to 2.38", "H–Ti": "1.85 to 1.91", "N–Al": "1.84 to 2.06", "N–Ti": "2.28 to 2.31"}, "to_the_nearest_other_copy_Å": "2.87 to 3.22", "mean_bader_charge_e": -0.87, "work_function_eV": 3.44, "largest_move_of_a_slab_atom_Å": 1.36, "structure_Å": "C 4.90 2.99 2.90; N 4.44 4.13 2.16; C 4.02 5.14 3.08; C 7.58 7.33 3.67; N 7.35 6.46 2.54; C 7.49 5.11 3.01; C -1.52 5.80 2.18; N -0.22 5.73 1.49; C 0.83 5.55 2.51; C 0.04 11.11 3.17; N 0.22 9.90 2.41; C -0.01 8.79 3.30; C 7.19 0.38 2.94; N 7.96 1.40 2.27; C 8.46 2.28 3.29; C -0.86 2.63 2.30; N 0.30 2.68 1.40; C 1.53 2.46 2.19; C -2.28 10.94 1.09; N -2.82 9.76 0.43; C -2.43 8.52 1.07; C 4.94 8.39 2.63; N 3.90 8.33 1.60; C 2.68 8.22 2.39; C 8.66 10.25 3.57; N 7.56 10.36 2.63; C 6.45 10.86 3.41"}}, {"copies": 10, "per_nm²": 7.3, "mean_of_all_copies_eV": {"rev-vdW-DF2": 2.07, "r²SCAN+rVV10": 2.3, "optB88-vdW": 1.95, "RPBE": 3.54}, "in_rev-vdW-DF2": {"copies_by_their_bonds": {"N to 1 Al": 5, "N to 2 Al": 2, "C to 1 Ti; H to 1 Ti (×2); N to 2 Al": 1, "C to 1 Ti; H to 1 Al; H to 1 Ti; N to 1 Al and 2 Ti": 1, "C to 2 Ti; H to 1 Ti; H to 2 Ti; N to 1 Al and 1 Ti": 1}, "bonds_to_the_slab_Å": {"C–Ti": "2.32 to 2.41", "H–Al": "2.02", "H–Ti": "1.90 to 2.08", "N–Al": "1.87 to 2.10", "N–Ti": "2.26 to 2.46"}, "to_the_nearest_other_copy_Å": "2.83 to 3.16", "work_function_eV": 3.15, "largest_move_of_a_slab_atom_Å": 1.73, "structure_Å": "C 10.06 5.51 1.00; N 8.67 5.64 1.35; C 8.56 5.46 2.82; C 3.00 9.14 4.17; N 3.60 9.01 2.85; C 4.98 8.69 3.05; C 3.65 2.66 3.14; N 3.17 1.39 2.65; C 3.26 0.42 3.71; C 0.22 5.36 3.22; N 0.52 4.17 2.48; C 0.52 3.08 3.44; C 5.42 5.43 2.24; N 4.18 5.61 1.48; C 3.11 5.91 2.45; C 7.86 8.53 3.03; N 8.07 9.76 2.30; C 8.39 10.76 3.29; C -1.59 8.20 2.17; N -0.28 8.29 1.54; C 0.62 8.48 2.67; C 7.31 2.95 4.09; N 8.21 2.15 3.29; C 8.79 1.15 4.17; C 10.74 1.72 1.74; N 9.74 1.21 0.79; C 9.54 -0.22 0.98; C 5.58 1.71 0.56; N 6.68 0.92 1.03; C 6.25 0.35 2.32"}}], "denser_layers": "The search stopped once further copies bound over 3.5 eV more weakly than a lone one on PET-MAD. ", "lower_structures": ["In rev-vdW-DF2, with 10 in the cell, a start in which one of the slab's atoms left its site ended 1.01 eV a cell lower, so that layer is at best metastable."], "whether_the_methods_agree_on_further_copies": {"margin_eV": 0.05, "on_each_member's_sign": {"agree": 8, "disagree": 0}, "on_each_pair's_order": {"agree": 25, "disagree": 0, "too_close_to_tell": 3}}, "doubts": ["Some of these results are doubtful; see the notes after them."], "notes_on_the_results": {"doubts": ["With 9, 10 in the cell, atoms of the slab move by up to 1.7 Å, which the listed structures don't show. So those energies include a lifting of atoms or a rebuilding of the face, which wasn't searched for itself. They can lie several eV a cell above the lowest, so no further copy's energy is listed between such a row and the next."]}, "run_times": ["a search for a fragment's layers with the learned potential PET-MAD (192 atoms): 5,707 s on 16 vCPUs (AMD EPYC).", "anneals by molecular dynamics, and relaxations with a learned potential, and not DFT, 10 runs (93 to 174 atoms): 92 to 120 s each on one shared H100.", "relaxations with a learned potential, and not DFT, 10 runs (93 to 174 atoms): 1 to 4 s each on one shared H100.", "rev-vdW-DF2 relaxation of a slab in our DFT code, 40 runs (84 to 174 atoms): 24 to 600 s each on 16 vCPUs (AMD EPYC).", "rev-vdW-DF2 single point on a slab in our DFT code, with a search for lower electronic states, 12 runs (84 to 174 atoms): 22 to 635 s each on 16 vCPUs (AMD EPYC).", "r²SCAN+rVV10 single point on a slab in our DFT code, with a search for lower electronic states, 11 runs (84 to 174 atoms): 122 to 334 s each on 16 vCPUs (AMD EPYC).", "optB88-vdW single point on a slab in our DFT code, with a search for lower electronic states, 11 runs (84 to 174 atoms): 37 to 92 s each on 16 vCPUs (AMD EPYC).", "RPBE single point on a slab in our DFT code, with a search for lower electronic states, 11 runs (84 to 174 atoms): 27 to 76 s each on 16 vCPUs (AMD EPYC)."]}